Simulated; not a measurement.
{"formula": "TiTa6Nb", "space_group": "Amm2", "property": "magnetic ground state among collinear orders", "method": {"name": "r²SCAN", "program": "dft", "known_error": "On metals with no moment on V to Ni or in an f shell in our tests, it told rightly whether a magnet has a net moment or is an antiferromagnet in 4 of 7, gave moments to 7 of 18 that have no magnetic order, and made weak magnets' moments several times too large. Its competing phases and elements may have used any of our builds. Put on one zero, their energies agreed within 0.13 meV per atom in nine of ten, but about one magnetic run in fifty ended in another state."}, "notes": ["The moments are spins alone, and a site's is that within a sphere whose radius is about 0.4 of its atom's shortest bond.", "A label such as Ta3 counts that element's sites, in the structure's order.", "The values with spin–orbit coupling rest on a further run, with no atom moved and the spins started along c. All the others leave it out.", "r²SCAN can give a metal moments that are too large, or that the real one lacks, and can choose the wrong order."], "caution": "Some of these results are doubtful; see the notes after them.", "structure": {"cell": {"a": 3.3, "b": 9.328, "c": 9.327}, "sites": [["Ti", "2a", 0, 0, 0], ["Ta", "2a", 0, 0, 0.4982], ["Ta", "2b", 0.5, 0, 0.7472], ["Ta", "4d", 0, 0.2496, 0.2494], ["Ta", "4e", 0.5, 0.2485, 0.4995], ["Nb", "2b", 0.5, 0, 0.2502]], "relaxed_in": "r²SCAN", "starting_structure": "a calculated one from the Alexandria database"}, "values": {"magnetic_order": "antiferromagnetic", "kind_of_order_is_decided_in_this_method": true, "net_moment_μB_per_formula_unit": 0.0, "site_moments_μB": {"Ti": [0.63, -0.63], "Ta3": [0.1, -0.1]}, "with_spin_orbit": {"sizes_of_spin_moments_μB": {"Ti": 0.74}}, "without_it_on_the_same_k_points": {"sizes_of_spin_moments_μB": {"Ti": 0.74}}, "list_of_orders": [{"order": "the ground state's order (spins opposed in all of the Ti–Ti pairs at 3.31 Å and none at 6.58 Å)", "energy_meV_per_magnetic_atom": -16.1}, {"order": "spins opposed in all of the Ti–Ti pairs at 3.31 Å and all at 6.58 Å", "energy_meV_per_magnetic_atom": -10.4}, {"order": "parallel spins (0.3 μB on Ti)", "energy_meV_per_magnetic_atom": -1.0}, {"order": "no moments", "energy_meV_per_magnetic_atom": 0}]}, "ground_state": {"method": "r²SCAN", "program": "dft", "energy_above_hull_meV_per_atom": 38}, "notes_on_the_results": {"notes": ["By their coarse meshes of k-points, the list's energies can be several meV off.", "Spins are opposed in all of the Ti–Ti pairs at 3.30 Å. The spins form alternating (100) layers, 3.3 Å apart.", "This is the lowest state found from 15 collinear starts. The list's distances and energies, per Ti, are from rougher runs with fewer k-points, on the structure relaxed from parallel spins. With the two compared states relaxed and with the full k-points, this state lies 6.2 meV per Ti below the state without moments."]}}